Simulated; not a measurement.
{"fragment": "AlFI2", "formula": "AlFI2", "face": "Al₃Ta(110)", "about": "Part of a network of reactions for the thermal atomic layer deposition of Al3Ta on itself. The slab was cut from the crystal at rev-vdW-DF2's lattice (a = 3.846, c = 8.550 Å), and is 8.1 Å thick, with its lowest 57% of atoms held and Al outermost. In rev-vdW-DF2 it had the lowest surface energy of 23 endings of 9 low-index faces that aren't polar, each in its smallest cell, at chemical potentials midway between those of the film's equilibria with its two neighbouring solids. In rev-vdW-DF2's tests of this slab with Cl, CO and an adatom, a finer k-mesh than the energies' moved an energy of adsorption by up to 0.01 eV (0.7%), a wider cell (where the site was the same) by 0.01 eV (0.6%), and more held layers by 0.04 eV (2.3%), where the percentages are of those energies' mean size.", "method": "Plane-wave PAW DFT. rev-vdW-DF2 made the structures and vibrations, from starts that learned potentials proposed, and r²SCAN+rVV10, optB88-vdW and RPBE are single points on those structures. optB88-vdW is close kin to rev-vdW-DF2, so their agreement shows little, and RPBE has no dispersion, so it binds large fragments too weakly. A star marks what is adsorbed. Each fragment is alone in its cell on a clean face, where a film that grows is crowded and rough. Energies are electronic, with no zero-point energy unless they say so. The slab is Al66Ta18, with its lowest 48 atoms held, in a cell of 1.40 nm² by 25 Å, with a dipole correction. Its k-mesh is 2×2 shifted for structures and 3×3 for energies, which are extrapolated from a Gaussian smearing of 0.2 eV. Each energy had a search for lower electronic states. rev-vdW-DF2's also tested for a magnet, and the other methods have spin only where it found one. Free molecules and solids were relaxed in rev-vdW-DF2 too, in cells and meshes of their own, and each method has one cutoff for them and the slab. Atoms count as bonded within 1.22 times the sum of their covalent radii plus 0.1 Å, and hollows of different stacking aren't told apart. Wavenumbers are with the slab held still, so by the reduced mass the stretch of a bond to one of its atoms is too low, by up to about half where that atom is much the lighter.", "search": "The learned potential PET-MAD relaxed 112 starts, which were made by docking it at random sites. It then tried 64 changes to the lowest. Another learned potential relaxed 144 more starts. DFT relaxed 4 of the proposed structures.", "known_errors": ["Against 9 binding energies of H, O and small molecules on Ru, Rh and Ir, derived from measurements, the mean absolute error was 0.33 eV (29% of the mean size) in rev-vdW-DF2, 0.49 (43%) in r²SCAN+rVV10, 0.33 (29%) in optB88-vdW and 0.29 (25%) in RPBE. In rev-vdW-DF2, all of them were too strong. RPBE's error is mostly that of NH₃ and two alkanes, which it binds too weakly or not at all. In rev-vdW-DF2, 7 differences between them of over 0.2 eV (0.61 on average) were 25% off, and 100% had the right sign. So rev-vdW-DF2 missed our pass mark (0.2 eV and 25%, with differences under 50% off and 85% right in sign). Trends between faces are barely tested. No measured case had a halogen, a precursor or a large ligand, or was on Mo or a compound.", "In all 26 whole reactions that were checked against tabulated enthalpies (of metal halides, carbonyls and RuO₄), all four methods put the way from the gaseous precursor to the film too far uphill, by a mean 1.6 to 1.9 eV a molecule (47% to 57% of the mean size). Their spread doesn't show this error, and how it's shared among the steps is unknown.", "A random 75 early fragments were searched again, about three times as hard and from another seed. In rev-vdW-DF2 that found a state over 0.1 eV lower (3% of a mean formation energy) in 6 of them, by at most 0.8 eV. The larger ones among them had had about 50 to 65 starts on PET-MAD, where later ones have 112."], "first_starts_that_became_something_else_on_PET-MAD": {"AlFI* + I*": 8, "AlF* + 2 I*": 3}, "adsorption_energy_eV": {"reaction": "AlFI2(g) → AlFI2*", "rev-vdW-DF2": -2.65, "r²SCAN+rVV10": -2.84, "optB88-vdW": -2.63, "RPBE": -1.73, "range": "1.11 eV, 45% of their mean size (0.21 eV without RPBE)", "signs": "agree"}, "formation_energy_eV": {"reaction": "Al(solid) + HF(g) + 2 HI(g) → AlFI2* + 1.5 H2(g)", "rev-vdW-DF2": -5.69, "r²SCAN+rVV10": -5.99, "optB88-vdW": -5.94, "RPBE": -4.68, "range": "1.31 eV, 23% of their mean size (0.30 eV without RPBE)", "signs": "agree"}, "desorption": {"about": "Whole, by detailed balance with an ideal gas, assuming that every collision sticks with no barrier, on 15 sites a nm². It may react sooner. The adsorbate's atoms vibrate harmonically on a rigid slab, with imaginary modes and those under 50 cm⁻¹ raised to that, which understates the entropy of what is loosely bound.", "°C": [200, 300, 400], "rev-vdW-DF2_zero_point_change_on_adsorbing_eV": 0.01, "free_energy_of_adsorption_at_10_Pa_eV": {"rev-vdW-DF2": [-1.26, -0.98, -0.71], "r²SCAN+rVV10": [-1.45, -1.18, -0.9], "optB88-vdW": [-1.24, -0.96, -0.69], "RPBE": [-0.34, -0.06, 0.21]}, "log10_rate_constant_per_s": {"rev-vdW-DF2": [-9.8, -5.0, -1.7], "r²SCAN+rVV10": [-11.8, -6.7, -3.2], "optB88-vdW": [-9.5, -4.8, -1.6], "RPBE": [0.1, 3.1, 5.2], "range": [11.9, 9.8, 8.4], "range_without_RPBE": [2.3, 1.9, 1.6]}}, "in_rev-vdW-DF2": {"bonded": "Al to 4 Al and 1 Ta; F to 1 Al; I to 1 Al (×2)", "bonds_to_the_slab_Å": {"Al1–Ta(s)": [2.69], "Al1–Al(s)": [2.77, 2.91, 3.0, 3.15], "F2–Al(s)": [1.9], "I3–Al(s)": [3.02], "I4–Al(s)": [2.91]}, "own_bonds_Å": {"Al1–F2": 1.85, "Al1–I3": 2.66, "Al1–I4": 2.67}, "bader_charge_e": -0.97, "bader_charges_e": {"Al1": 1.41, "F2": -0.97, "I3": -0.69, "I4": -0.71}, "work_function_eV": {"clean": 4.01, "with_it": 4.32}, "d_band_centre_of_the_bonded_atoms_when_clean_eV": 0.47, "largest_move_of_a_slab_atom_Å": 0.12, "wavenumbers_cm-1": "23 30 41 63 72 98 161 177 281 290 330 463", "poses_and_their_eV_above_it_on_the_structures_mesh": [["Al to 4 Al and 1 Ta; F to 1 Al; I to 1 Al (×2)", 0.0], ["Al to 4 Al and 1 Ta; I to 1 Al (×2)", 0.28]], "structure_Å": "Al1 0.00 0.00 1.46; F2 1.20 1.35 1.86; I3 -1.95 1.12 2.88; I4 0.96 -2.00 2.94; Ta(s) -0.14 -0.16 -1.22; Al(s) 1.26 -2.34 0.07; Al(s) -1.55 1.99 0.02; Al(s) -1.53 -2.31 -0.04; Al(s) 1.30 2.02 0.09"}, "run_times": ["a search for a fragment's poses with the learned potential PET-MAD (88 atoms): 352 s on 16 vCPUs (AMD EPYC).", "relaxations with a learned potential, and not DFT (88 atoms): 12 s on one shared H100.", "rev-vdW-DF2 relaxation of a slab, 5 runs (84 to 88 atoms): 35 to 116 s each on 16 vCPUs (AMD EPYC, Intel Xeon).", "rev-vdW-DF2 single point on a slab, with a search for lower electronic states, 3 runs (84 to 88 atoms): 18 to 240 s each on 16 vCPUs (AMD EPYC).", "r²SCAN+rVV10 single point on a slab, with a search for lower electronic states, 2 runs (84 to 88 atoms): 126 to 226 s each on 16 vCPUs (AMD EPYC).", "optB88-vdW single point on a slab, with a search for lower electronic states, 2 runs (84 to 88 atoms): 29 to 157 s each on 16 vCPUs (AMD EPYC, Intel Xeon).", "RPBE single point on a slab, with a search for lower electronic states, 2 runs (84 to 88 atoms): 28 to 111 s each on 16 vCPUs (AMD EPYC, Intel Xeon).", "rev-vdW-DF2 force constants of an adsorbate by finite differences in the DFT code (88 atoms): 987 s on 16 vCPUs (Intel Xeon)."]}